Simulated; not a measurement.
{"series": "Ti (in place of Ir) paired with another guest in Ir", "what_changes": "the other guest", "about": "These values are gathered from the members' own records, and the series may have further members that aren't given here. A pair of members is compared in the methods that have both. The methods disagree on it if two put it in opposite orders, each by more than any stated margin, and it's otherwise too close to tell if one is within that margin. Signs are counted likewise. A percentage is null where the mean size is within the margin. Agreement between methods doesn't show that they're right.", "quantities": [{"quantity": "the greatest binding energy among the forms calculated, positive where the two attract, in eV", "methods_and_checks": ["Plane-wave PAW DFT in VASP 6.6.1, at 0 K and with no zero-point energy, in one periodic supercell of the ideal crystal. The learned potential PET-MAD proposed starts, and r²SCAN relaxed them. PBEsol and RPBE are single points on those structures, scaled to each one's own volume, and might themselves prefer others. All three share r²SCAN's corrections for a denser k-mesh and for elastic images. Against five measured pairs of substitutional metals in Cu and Ag, r²SCAN's mean error is 0.03 eV (29%), and it missed our mark on their differences, so close members may be out of order. It binds six measured pairs with interstitial guests in Nb and Ta 8 to 80% too weakly, which met our mark for two interstitials, and missed it for an interstitial with a substitutional guest. Compounds haven't been checked. In three tests in Al and Cu, a larger cell moved r²SCAN's values by 0.001 to 0.08 eV (2 to 60%)."], "members": [{"member": "C (between the sites)", "note": "r²SCAN's are 2.14 Å apart. Its own record lists doubts.", "r²SCAN": 0.311, "PBEsol": 0.31, "RPBE": 0.275}, {"member": "H (between the sites)", "note": "r²SCAN's are 2.04 Å apart.", "r²SCAN": 0.164, "PBEsol": 0.163, "RPBE": 0.147}, {"member": "N (between the sites)", "note": "r²SCAN's are 1.87 Å apart.", "r²SCAN": 0.346, "PBEsol": 0.34, "RPBE": 0.317}, {"member": "O (off-centre in a vacancy of Ir)", "note": "r²SCAN's are 1.87 Å apart. Its own record lists doubts.", "r²SCAN": 0.824, "PBEsol": 0.794, "RPBE": 0.778}, {"member": "Ti (in place of Ir)", "note": "r²SCAN's are 3.81 Å apart. Its own record lists doubts.", "r²SCAN": -0.069, "PBEsol": -0.065, "RPBE": -0.065}], "agreement": {"margin": 0.02, "all methods": {"on_each_member's_sign": {"agree": 5, "disagree": 0}, "on_each_pair's_order": {"agree": 10, "disagree": 0}}, "PBEsol against r²SCAN": {"on_each_member's_sign": {"agree": 5, "disagree": 0}, "on_each_pair's_order": {"agree": 10, "disagree": 0}, "mean_difference": -0.0068, "mean_absolute_difference_as_percent_of_the_mean_size": 2.5, "mean_absolute_difference_in_changes_between_members_as_percent_of_their_mean_size": 3.7}, "RPBE against r²SCAN": {"on_each_member's_sign": {"agree": 5, "disagree": 0}, "on_each_pair's_order": {"agree": 10, "disagree": 0}, "mean_difference": -0.0248, "mean_absolute_difference_as_percent_of_the_mean_size": 7.7, "mean_absolute_difference_in_changes_between_members_as_percent_of_their_mean_size": 6.0}}}, {"quantity": "the binding energy of the closest form calculated (r²SCAN's lowest of any within 0.15 Å of the least distance), positive where the two attract, in eV", "methods_and_checks": ["Plane-wave PAW DFT in VASP 6.6.1, at 0 K and with no zero-point energy, in one periodic supercell of the ideal crystal. The learned potential PET-MAD proposed starts, and r²SCAN relaxed them. PBEsol and RPBE are single points on those structures, scaled to each one's own volume, and might themselves prefer others. All three share r²SCAN's corrections for a denser k-mesh and for elastic images. Against five measured pairs of substitutional metals in Cu and Ag, r²SCAN's mean error is 0.03 eV (29%), and it missed our mark on their differences, so close members may be out of order. It binds six measured pairs with interstitial guests in Nb and Ta 8 to 80% too weakly, which met our mark for two interstitials, and missed it for an interstitial with a substitutional guest. Compounds haven't been checked. In three tests in Al and Cu, a larger cell moved r²SCAN's values by 0.001 to 0.08 eV (2 to 60%)."], "members": [{"member": "C (between the sites)", "note": "r²SCAN's are 2.14 Å apart. Its own record lists doubts.", "r²SCAN": 0.311, "PBEsol": 0.31, "RPBE": 0.275}, {"member": "H (between the sites)", "note": "r²SCAN's are 1.85 Å apart.", "r²SCAN": 0.059, "PBEsol": -0.071, "RPBE": 0.01}, {"member": "N (between the sites)", "note": "r²SCAN's are 1.87 Å apart.", "r²SCAN": 0.346, "PBEsol": 0.34, "RPBE": 0.317}, {"member": "O (off-centre in a vacancy of Ir)", "note": "r²SCAN's are 1.87 Å apart. Its own record lists doubts.", "r²SCAN": 0.824, "PBEsol": 0.794, "RPBE": 0.778}, {"member": "Ti (in place of Ir)", "note": "r²SCAN's are 2.86 Å apart. Its own record lists doubts.", "r²SCAN": -0.487, "PBEsol": -0.46, "RPBE": -0.441}], "agreement": {"margin": 0.02, "all methods": {"on_each_member's_sign": {"agree": 4, "disagree": 1}, "on_each_pair's_order": {"agree": 10, "disagree": 0}}, "PBEsol against r²SCAN": {"on_each_member's_sign": {"agree": 4, "disagree": 1}, "on_each_pair's_order": {"agree": 10, "disagree": 0}, "mean_difference": -0.028, "mean_absolute_difference_as_percent_of_the_mean_size": 9.6, "mean_absolute_difference_in_changes_between_members_as_percent_of_their_mean_size": 11.8}, "RPBE against r²SCAN": {"on_each_member's_sign": {"agree": 4, "disagree": 0, "too_close_to_tell": 1}, "on_each_pair's_order": {"agree": 10, "disagree": 0}, "mean_difference": -0.0228, "mean_absolute_difference_as_percent_of_the_mean_size": 10.2, "mean_absolute_difference_in_changes_between_members_as_percent_of_their_mean_size": 7.1}}}]}